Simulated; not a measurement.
{"formula": "Ba2CaAlSi2", "space_group": "Ibam", "property": "a calculation that gave no result", "of": {"calculation": "magnetocrystalline anisotropy", "settings": {"functional": "r2SCAN", "self-consistent": false}}, "method": {"name": "magnetocrystalline anisotropy, for the crystal as relaxed in r²SCAN", "program": "dft"}, "caution": "The crystal's structure or ground state is in some doubt; see the notes after the results.", "structure": {"cell": {"a": 7.041, "b": 14.939, "c": 6.822}, "sites": [["Ba", "8j", 0.2173, 0.3229, 0], ["Ca", "4a", 0, 0, 0.25], ["Al", "4b", 0.5, 0, 0.25], ["Si", "8j", 0.2115, 0.59, 0]], "relaxed_in": "r²SCAN", "starting_structure": "a calculated one from the Alexandria database"}, "ground_state": {"method": "r²SCAN", "program": "dft", "energy_above_hull_meV_per_atom": 72, "magnetic_order": "ferromagnetic", "kind_of_order_is_decided_in_this_method": false}, "notes_on_the_results": {"notes": ["The anisotropy is not settled, since the spins' response to spin–orbit coupling could not be solved.", "The remaining notes are on the crystal's structure and ground state.", "The magnetic order is undecided, since a rougher run with opposed spins, which are slight within the atomic spheres, ended near or below parallel spins and wasn't followed up. DFT often gives a metal weak moments that the real one lacks, so this one's may not be real."]}, "run_times": {"this_calculation": ["r²SCAN single point with force-theorem magnetic anisotropy, stopped by an error (12 atoms, 128 k-points, spin-polarised): 45 s on 16 vCPUs (AMD EPYC)."]}}